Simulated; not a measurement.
{"formula": "FeIn2Se4", "space_group": "I-42m", "property": "magnetic ground state among collinear orders", "method": {"name": "r²SCAN+rVV10", "program": "dft", "known_error": "On insulators without a U in our tests, it told rightly whether a magnet has a net moment or is an antiferromagnet in 124 of 135, missed measured ordered moments by 0.4 μB on average, and gave an order to 9 of 22 that really have none. Its competing phases and elements may have used one too. Put on one zero, their energies agreed within 0.13 meV per atom in nine of ten, but about one magnetic run in fifty ended in another state."}, "notes": ["The moments are spins alone, and a site's is that within a sphere whose radius is about 0.4 of its atom's shortest bond.", "Without a U, the gap in r²SCAN+rVV10 of a compound with moments on an open d shell can be several times too narrow."], "caution": "Some of these results are doubtful; see the notes after them.", "structure": {"cell": {"a": 5.763, "c": 11.462}, "sites": [["Fe", "2a", 0, 0, 0], ["In", "4d", 0, 0.5, 0.25], ["Se", "8i", 0.242, 0.242, 0.3909]], "relaxed_in": "r²SCAN+rVV10", "starting_structure": "a calculated one from the Alexandria database"}, "values": {"magnetic_order": "antiferromagnetic", "kind_of_order_is_decided_in_this_method": true, "net_moment_μB_per_formula_unit": 0.0, "site_moments_μB": {"Fe": [3.34, -3.34], "Se": [0.04, -0.04]}, "list_of_orders": [{"order": "the ground state's order (spins opposed in half of the Fe–Fe pairs at 5.76 Å and half at 7.03 Å)", "energy_meV_per_magnetic_atom": -11.5}, {"order": "spins opposed in none of the Fe–Fe pairs at 5.76 Å and all at 7.03 Å", "energy_meV_per_magnetic_atom": -8.2}, {"order": "spins opposed in all of the Fe–Fe pairs at 5.76 Å and half at 7.03 Å", "energy_meV_per_magnetic_atom": -3.9}, {"order": "parallel spins", "energy_meV_per_magnetic_atom": 0}]}, "ground_state": {"method": "r²SCAN+rVV10", "program": "dft", "energy_above_hull_meV_per_atom": 14}, "notes_on_the_results": {"notes": ["By their coarse meshes of k-points, the list's energies can be several meV off.", "Spins are opposed in half of the Fe–Fe pairs at 5.76 Å and in half at 7.03 Å. The spins form alternating (101) layers, 5.1 Å apart.", "This is the lowest state found from five collinear starts. The list's distances and energies, per Fe, are from rougher runs with fewer k-points, on the structure relaxed from parallel spins. With the full k-points, and relaxed only where that promised a gain, this state lies 11.4 meV per Fe below parallel spins. Relaxing this order promised next to no gain, so its structure is the one to which the parallel start relaxed. The list leaves out the state without moments, which lies at +2578. In the list, the state at 0 is a metal."]}}